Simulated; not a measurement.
{"formula": "W5Cr", "space_group": "Cmmm", "property": "relaxed structure and formation energy", "method": {"name": "r²SCAN", "program": "dft", "known_error": "On alloys and other crystals with few anions or none in our tests, it missed measured formation enthalpies by 0.05 eV per atom and volumes by 1.5% on average. Its competing phases and elements may have used any of our builds. Put on one zero, their energies agreed within 0.13 meV per atom in nine of ten, but about one magnetic run in fifty ended in another state."}, "notes": ["A learned potential took the relaxation's first steps, and DFT finished it. No distortion of lower symmetry was looked for, except any that an order of spins or orbitals brings, so the crystal may be unstable against one.", "The values with spin–orbit coupling rest on a further run, with no atom moved. All the others leave it out.", "The hull is built from a list of measured and predicted phases of these elements, in the same method. Most of those were relaxed by a learned potential and then loosely by DFT, which in a few left the potential's cell as it was.", "In our tests the cohesive energies of 22 transition metals missed by 0.4 eV per atom on average, and a compound carries its elements' errors in proportion.", "The states at the Fermi level are averaged over about 0.1 eV.", "A label such as W1 counts that element's sites, in the structure's order.", "The formation energy is relative to bcc W and antiferromagnetic bcc Cr.", "Our list of phases has no other structure of this formula, so none was compared.", "r²SCAN puts the magnetic metals Cr, Fe and Co too low in energy beside many of their compounds, so one that has been made can seem unstable, most of all where that element is among its competing phases. In our tests, the formation energies of CoSb, Co₂P, Zr₂Co, HfCo₂, FeGe, FeSi and Cr₃Si lay about 0.1 to 0.2 eV per atom above measured ones, but those of Pt's alloys with Cr or Fe (CrPt₃, FePt, FePt₃ and Fe₃Pt) lay about as far below."], "structure": {"cell": {"a": 4.422, "b": 13.227, "c": 3.126}, "sites": [["W", "2a", 0, 0, 0], ["W", "4i", 0, 0.3371, 0], ["W", "4j", 0, 0.1655, 0.5], ["Cr", "2c", 0.5, 0, 0.5]], "relaxed_in": "r²SCAN", "before_relaxation": {"source": "a calculated one from the Alexandria database", "space_group": "Cmmm", "cell": {"a": 4.442, "b": 13.299, "c": 3.151}, "sites": [["W", "2a", 0, 0, 0], ["W", "4i", 0, 0.337, 0], ["W", "4j", 0, 0.1654, 0.5], ["Cr", "2c", 0.5, 0, 0.5]]}}, "values": {"formation_energy_eV_per_atom": 0.092, "energy_above_hull_meV_per_atom": 92, "cohesive_energy_eV_per_atom": 7.13, "band_gap_eV": 0.0, "states_at_fermi_level_per_eV_per_atom": 0.45, "unenhanced_sommerfeld_coefficient_mJ_per_K2_per_mol_of_atoms": 1.06, "density_g_per_cm3": 17.64, "volume_Å3_per_atom": 15.24, "magnetic_order": "none", "formation_energy_with_spin_orbit_eV_per_atom": 0.097, "band_gap_with_spin_orbit_eV": 0.0, "states_at_fermi_level_with_spin_orbit_per_eV_per_atom": 0.44, "dimensions_of_bonding": 3, "is_polar": false, "nearest_neighbours_Å": {"W–Cr": 2.66, "W–W": 2.69}, "neighbours": {"W1": "10 W (4 at 2.69, 4 at 3.09 and 2 at 3.13 Å) and 4 Cr at 2.71 Å", "W2": "2 Cr at 2.66 Å and 12 W (6 at 2.71 to 2.76 and 6 at 3.09 to 3.19 Å)", "W3": "12 W (8 at 2.69 to 2.76 and 4 at 3.13 to 3.14 Å) and 2 Cr at 3.11 Å", "Cr": "12 W (4 at 2.66, 4 at 2.71 and 4 at 3.11 Å) and 2 Cr at 3.13 Å"}, "lowest_mixture_of_other_formulas": [{"formula": "W", "share_of_atoms": 0.833}, {"formula": "Cr", "share_of_atoms": 0.167}], "energy_above_that_mixture_meV_per_atom": 92}, "notes_on_the_results": {"notes": ["The relaxed crystal is itself among the listed phases, one from Alexandria.", "No lower state came from starting with parallel or opposed spins."]}, "run_times": {"relaxation_and_ground_state": ["The learned potential PET-OMat, first guess at the structure, which DFT may not use (6 atoms): 10 s on 4 vCPUs (AMD EPYC).", "r²SCAN single point, 9 runs: from 8 s (6 atoms, 336 k-points, light settings) to 29 s (12 atoms, 168 k-points, spin-polarised, light settings) on 4 vCPUs (AMD EPYC), summing to 2.2 min.", "r²SCAN single point, 4 runs (spin-polarised, light settings): from 13 s (12 atoms, 168 k-points) to 28 s (24 atoms, 96 k-points) on 16 vCPUs (AMD EPYC), summing to 80 s.", "r²SCAN relaxation (6 atoms, 384 k-points, 5 steps): 12 s on 4 vCPUs (AMD EPYC).", "r²SCAN relaxation, 3 runs (6 atoms): from 14 s (972 k-points, 6 steps) to 15 s (384 k-points, spin-polarised, 10 steps) on 16 vCPUs (AMD EPYC), summing to 43 s.", "r²SCAN single point, 4 runs (spin-polarised, light settings): from 29 s (6 atoms, 336 k-points) to 1.8 min (12 atoms, 160 k-points) on 4 vCPUs (AMD EPYC), summing to 3.3 min.", "r²SCAN single point, 2 runs (12 atoms, spin-polarised, light settings): 28 s (192 k-points) and 34 s (168 k-points) on 16 vCPUs (AMD EPYC).", "r²SCAN single point with band energies (6 atoms, 486 k-points, bands at 382 k-points): 10 s on 16 vCPUs (AMD EPYC).", "r²SCAN single point with density of states (6 atoms, 243 k-points, 1,944-point k-mesh for the density of states): 13 s on 4 vCPUs (AMD EPYC).", "r²SCAN+SOC single point with density of states (6 atoms, 243 k-points, 1,944-point k-mesh for the density of states): 20 s on 16 vCPUs (AMD EPYC).", "Together these used 82 vCPU-minutes."]}}